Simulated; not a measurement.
{"formula": "FeRh5In4", "space_group": "P4/mmm", "property": "relaxed structure and formation energy", "method": {"name": "r²SCAN", "program": "dft", "known_error": "On magnetic metals in our tests, it missed measured formation enthalpies by 0.08 eV per atom and volumes by 2% on average. Its competing phases and elements may have used any of our builds. Put on one zero, their energies agreed within 0.13 meV per atom in nine of ten, but about one magnetic run in fifty ended in another state."}, "notes": ["A learned potential took the relaxation's first steps, and DFT finished it. No distortion of lower symmetry was looked for, except any that an order of spins or orbitals brings, so the crystal may be unstable against one.", "The hull is built from a list of measured and predicted phases of these elements, in the same method. Most of those were relaxed by a learned potential and then loosely by DFT, which in a few left the potential's cell as it was.", "In our tests the cohesive energies of 22 transition metals missed by 0.4 eV per atom on average, and a compound carries its elements' errors in proportion.", "The states at the Fermi level are averaged over about 0.1 eV.", "A label such as Rh1 counts that element's sites, in the structure's order.", "Our list of phases has no other structure of this formula, so none was compared.", "r²SCAN puts the magnetic metals Cr, Fe and Co too low in energy beside many of their compounds, so one that has been made can seem unstable, most of all where that element is among its competing phases. In our tests, the formation energies of CoSb, Co₂P, Zr₂Co, HfCo₂, FeGe, FeSi and Cr₃Si lay about 0.1 to 0.2 eV per atom above measured ones, but those of Pt's alloys with Cr or Fe (CrPt₃, FePt, FePt₃ and Fe₃Pt) lay about as far below.", "r²SCAN can give a metal moments that are too large, or that the real one lacks, and can choose the wrong order."], "structure": {"cell": {"a": 3.105, "c": 16.433}, "sites": [["Fe", "1a", 0, 0, 0], ["Rh", "1d", 0.5, 0.5, 0.5], ["Rh", "2h", 0.5, 0.5, 0.0864], ["Rh", "2h", 0.5, 0.5, 0.2929], ["In", "2g", 0, 0, 0.1909], ["In", "2g", 0, 0, 0.3968]], "relaxed_in": "r²SCAN", "before_relaxation": {"source": "a calculated one from the Alexandria database", "space_group": "P4/mmm", "cell": {"a": 3.144, "c": 16.483}, "sites": [["Fe", "1a", 0, 0, 0], ["Rh", "1d", 0.5, 0.5, 0.5], ["Rh", "2h", 0.5, 0.5, 0.0862], ["Rh", "2h", 0.5, 0.5, 0.2925], ["In", "2g", 0, 0, 0.19], ["In", "2g", 0, 0, 0.3965]]}}, "values": {"formation_energy_eV_per_atom": -0.454, "energy_above_hull_meV_per_atom": 5, "cohesive_energy_eV_per_atom": 4.6, "band_gap_eV": 0.0, "states_at_fermi_level_per_eV_per_atom": 0.35, "unenhanced_sommerfeld_coefficient_mJ_per_K2_per_mol_of_atoms": 0.82, "density_g_per_cm3": 10.79, "volume_Å3_per_atom": 15.84, "magnetic_order": "antiferromagnetic", "kind_of_order_is_decided_in_this_method": true, "net_moment_μB_per_formula_unit": 0.0, "dimensions_of_bonding": 3, "is_polar": false, "nearest_neighbours_Å": {"Fe–Rh": 2.61, "Rh–In": 2.76}, "neighbours": {"Fe": "8 Rh at 2.61 Å, 4 Fe at 3.10 Å and 2 In at 3.14 Å", "Rh1": "8 In at 2.77 Å and 4 Rh at 3.10 Å", "Rh2": "4 Fe at 2.61 Å, 4 In at 2.79 Å and 5 Rh (1 at 2.84 and 4 at 3.10 Å)", "Rh3": "8 In (4 at 2.76 and 4 at 2.78 Å) and 4 Rh at 3.10 Å", "In1": "8 Rh (4 at 2.76 and 4 at 2.79 Å), 4 In at 3.10 Å and 1 Fe at 3.14 Å", "In2": "8 Rh (4 at 2.77 and 4 at 2.78 Å) and 4 In at 3.10 Å"}, "lowest_mixture_of_other_formulas": [{"formula": "RhIn", "space_group": "Pm-3m", "share_of_atoms": 0.8, "formation_energy_eV_per_atom": -0.515, "structure_is_from": "the Materials Project"}, {"formula": "FeRh", "space_group": "Pm-3m", "share_of_atoms": 0.2, "formation_energy_eV_per_atom": -0.235, "structure_is_from": "the Materials Project"}], "energy_above_that_mixture_meV_per_atom": 5}, "notes_on_the_results": {"notes": ["The formation energy is relative to ferromagnetic bcc Fe, fcc Rh and tetragonal In."]}, "run_times": {"relaxation_and_ground_state": ["The learned potential PET-OMat, first guess at the structure, which DFT may not use (10 atoms): 11 s on 4 vCPUs (AMD EPYC).", "r²SCAN single point, 8 runs (10 atoms): from 9 s (50 k-points, spin-polarised) to 29 s (512 k-points, spin-polarised) on 4 vCPUs (AMD EPYC), summing to 2.5 min.", "r²SCAN single point, 8 runs (spin-polarised): from 13 s (20 atoms, 200 k-points, light settings) to 89 s (40 atoms, 128 k-points, light settings) on 16 vCPUs (AMD EPYC), summing to 4.4 min.", "r²SCAN relaxation, 3 runs (spin-polarised): from 21 s (10 atoms, 288 k-points, 7 steps) to 44 s (20 atoms, 256 k-points, 5 steps) on 16 vCPUs (AMD EPYC), summing to 87 s.", "r²SCAN single point with band energies (20 atoms, 256 k-points, bands at 113 k-points, spin-polarised): 51 s on 16 vCPUs (AMD EPYC).", "Together these used 2.0 vCPU-hours."]}}